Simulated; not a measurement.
{"formula": "Zn(OH)F", "space_group": "Pnma", "property": "lattice thermal conductivity", "of": {"temperature_K": 300}, "method": {"name": "the phonons' Boltzmann equation with three-phonon, four-phonon and isotope scattering, and wave-like tunnelling between branches, on forces from r²SCAN", "program": "The DFT code, and phono3py 4.13, with our own scripts for the force constants, the four-phonon rates and the isotopes' scattering", "known_error": "In our test of r²SCAN near 300 K on 7 crystals with such strongly damped phonons, it was typically a factor of 1.4 from the measured value, and mostly too low. None of those was a metal or a magnet, or held hydrogen. Our first tests had four-phonon rates from the quartic constants alone. With this record's method, on r²SCAN's or r²SCAN+rVV10's forces from the DFT code, 68 crystals' conductivities near 300 K lay a median of 12% above their measured values, and missed them by a factor of 1.3 on average. Most of those have no molecular ion."}, "notes": ["The conductivity is a mean over directions, for the perfect lattice as it is at 0 K, whether or not that survives to this temperature.", "The force constants were fitted to the forces in 86 randomly displaced supercells, with Born charges found by perturbation theory with r²SCAN.", "The strongest bonds set the cubic forces' share, which says little of a loosely held atom.", "The carriers' medians are weighted by the heat that each mode carries, and that of the free path needn't be the product of the other two. These medians follow whichever modes still carry the heat, so more scattering can raise them.", "Branches are counted from the lowest at each wavevector.", "The phonons' mesh has 585 wavevectors, and a listed mode's share of the heat is that of all its equivalent wavevectors together. The modes nearest Γ also stand for the longer waves that the mesh misses, so their shares, and those of the lowest frequencies, depend on the mesh.", "Tunnelling between branches is in the conductivity, and is left out of the shares of the heat and of the medians.", "Hydrogen's zero-point motion is large, and its effect on the force constants is left out. In our test, r²SCAN gave LiH 1.5 times its measured conductivity, and NaH 3 times a pressed pellet's.", "Wavevectors q are in the reciprocal axes of the conventional cell.", "The remaining notes are on the crystal's structure and ground state.", "A real form can lie above another if it is made at high pressure or temperature. DFT can also misrank two forms, as r²SCAN puts rutile above anatase, and hcp Co above bcc.", "The gap in r²SCAN is typically 20 to 30% too narrow, by our tests."], "caution": "Some of these results are doubtful; see the notes after them.", "structure": {"cell": {"a": 10.312, "b": 3.127, "c": 4.63}, "sites": [["Zn", "4c", 0.1286, 0.25, 0.0153], ["O", "4c", 0.4462, 0.25, 0.29], ["H", "4c", 0.4213, 0.25, 0.0884], ["F", "4c", 0.3007, 0.25, 0.7811]], "relaxed_in": "r²SCAN", "starting_structure": "a measured one from the Crystallography Open Database"}, "values": {"conductivity_W_per_m_K": 4.1, "conductivity_by_axis_W_per_m_K": {"a": 3.7, "b": 5.6, "c": 2.9}, "isotopically_pure_conductivity_W_per_m_K": 4.1, "conductivity_in_100_nm_grains_W_per_m_K": 3.3, "conductivity_by_axis_within_one_100_nm_grain_W_per_m_K": {"a": 2.9, "b": 4.8, "c": 2.1}, "frequency_below_which_heat_is_carried_in_100_nm_grains_cm-1": {"50%": 78, "90%": 209}, "percent_of_heat_by_the_lowest_three_branches_in_100_nm_grains": 54, "lattice_thermal_diffusivity_mm2_per_s": 1.3, "isochoric_heat_capacity_MJ_per_m3_K": 3.11, "heat_carriers": {"median_free_path_nm": 13, "median_speed_km_per_s": 2.5, "median_lifetime_ps": 4.9, "percent_of_heat_capacity_that_carries_half_the_heat": 1.3}, "frequency_below_which_heat_is_carried_cm-1": {"50%": 66, "90%": 187}, "percent_of_heat_by_frequency_cm-1": {"0 to 50": 33, "50 to 100": 38, "100 to 150": 13, "150 to 200": 7, "200 to 250": 3, "250 to 300": 1, "over 300": 4}, "percent_of_heat_by_branch": {"1": 19, "2": 22, "3": 22, "4": 6, "5": 7, "6": 2, "7 to 48": 23}, "modes_that_carry_the_most_heat": [{"branch": 3, "at": "q = (0, 0, 1/9)", "equivalent_wavevectors": 2, "frequency_cm-1": 36, "speed_km_per_s": 4.4, "lifetime_ps": 33, "percent_of_heat": 3.2}, {"branch": 2, "at": "q = (1/5, 0, 1/9)", "equivalent_wavevectors": 4, "frequency_cm-1": 27, "speed_km_per_s": 2.6, "lifetime_ps": 51, "percent_of_heat": 2.9}, {"branch": 3, "at": "q = (1/5, 0, 0)", "equivalent_wavevectors": 2, "frequency_cm-1": 37, "speed_km_per_s": 5.7, "lifetime_ps": 22, "percent_of_heat": 2.8}, {"branch": 3, "at": "q = (0, 1/13, 0)", "equivalent_wavevectors": 2, "frequency_cm-1": 50, "speed_km_per_s": 5.9, "lifetime_ps": 14, "percent_of_heat": 2.6}, {"branch": 3, "at": "q = (0, 1/13, 1/9)", "equivalent_wavevectors": 4, "frequency_cm-1": 57, "speed_km_per_s": 5.2, "lifetime_ps": 9.9, "percent_of_heat": 2.3}, {"branch": 2, "at": "q = (0, 1/13, 1/9)", "equivalent_wavevectors": 4, "frequency_cm-1": 33, "speed_km_per_s": 2.9, "lifetime_ps": 26, "percent_of_heat": 1.9}, {"branch": 3, "at": "q = (1/5, 1/13, 1/9)", "equivalent_wavevectors": 8, "frequency_cm-1": 67, "speed_km_per_s": 5.0, "lifetime_ps": 5.0, "percent_of_heat": 1.8}, {"branch": 3, "at": "q = (1/5, 1/13, 0)", "equivalent_wavevectors": 4, "frequency_cm-1": 60, "speed_km_per_s": 5.6, "lifetime_ps": 6.8, "percent_of_heat": 1.8}], "heat_capacity_weighted_anharmonic_linewidth_percent_of_frequency": 4.2, "cubic_forces_at_classical_thermal_displacements_percent_of_harmonic": 22, "four_phonon_percent_of_heat_carrying_phonons_scattering": 10, "tunnelling_percent_of_conductivity": 10}, "ground_state": {"method": "r²SCAN", "program": "dft", "energy_above_hull_meV_per_atom": 25, "magnetic_order": "none"}, "notes_on_the_results": {"notes": ["The isotopes' scattering is by Tamura's formula, with each atom's density of modes from our own sum over 20,833 wavevectors, in place of phono3py's widths.", "The four-phonon rates are our own sum of the golden rule. Beside the quartic constants, their amplitude has the cubic ones in second order, which cancel much of the quartic term where stiff bonds swing.", "Resonances, which the three-phonon rates already count, are subtracted from the four-phonon ones, and a rate that then falls below zero is set to zero.", "The conductivity would be 11% higher without four-phonon scattering, and unchanged in the relaxation-time approximation.", "Our own correction for the longest sound waves, which phono3py's mesh samples poorly, gives 11% of the conductivity.", "The grains' walls are taken to scatter every phonon. The conductivity in grains includes 0.43 W/(m K) of tunnelling, which was calculated again with the walls' scattering added to the modes' widths. The values by axis within one grain include tunnelling.", "Tunnelling isn't calculated again for the mean values without four-phonon scattering and with one isotope of each element, but is held at 0.42 W/(m K).", "By the fitted force constants, the lowest optical mode at Γ is 71 cm⁻¹, moving the atoms mostly along b, with 77% of its kinetic energy on Zn and 19% on O; and the lowest mode of the waves that double the cell, at q = (1/2, 0, 0), is 44 cm⁻¹, moving the atoms mostly along b, with 68% of its kinetic energy on Zn, 16% on O and 15% on F. A mode can be low because its atoms are heavy, so these shares needn't show which atom is held most loosely.", "At 300 K its phonons are strongly damped. Heat then also shifts their frequencies, which is left out, and can change the value by a third or more.", "A separate calculation of its harmonic spectrum, by frozen waves, found no imaginary mode at its own wavevectors.", "The remaining notes are on the crystal's structure and ground state.", "The crystal lies 25 meV per atom above another structure of this formula, one built by analogy with a form of CdOHF, in space group P2_12_12_1."]}, "run_times": {"this_property": ["Drawing of randomly displaced supercells: 2 s on 4 vCPUs (AMD EPYC).", "r²SCAN single point, 66 runs: from 6 s (64 atoms, 12 k-points) to 13 s (80 atoms, 2×2×2 k-mesh) on 16 vCPUs, summing to 9.5 min.", "r²SCAN single point, 24 runs: from 13 s (48 atoms, 8 k-points) to 21 s (80 atoms, 4 k-points) on 4 vCPUs (AMD EPYC), summing to 6.4 min.", "r²SCAN DFPT permittivity and Born charges with their ground state (16 atoms, 64 k-points, further k-points of its own for the field's response): 18 s on 16 vCPUs (AMD EPYC).", "phono3py and our own script, phonon Boltzmann transport with three-phonon scattering and randomly sampled four-phonon processes, after a fit of force constants to given forces (16 atoms, 585 three-phonon q-points): 45 min on 16 vCPUs (AMD EPYC).", "Together these used 15 vCPU-hours."]}}